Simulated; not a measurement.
{"formula": "Rb2KV2F7", "space_group": "I4/mmm", "property": "magnetic ground state among collinear orders", "method": {"name": "r²SCAN+U (U = 1 eV on V)", "program": "dft", "known_error": "On oxides and halides with a U in our tests, it told rightly whether a magnet has a net moment or is an antiferromagnet in 158 of 184, missed measured ordered moments by 0.3 μB on average, and gave an order to 10 of 11 that really have none. Its competing phases and elements may have used any of our builds. Put on one zero, their energies agreed within 0.13 meV per atom in nine of ten, but about one magnetic run in fifty ended in another state."}, "notes": ["The moments are spins alone, and a site's is that within a sphere whose radius is about 0.4 of its atom's shortest bond.", "In our tests on five chlorides and bromides, the gap in r²SCAN with a U was up to 1.5 eV too narrow. We have tested no fluoride, whose gap may be several eV too narrow."], "caution": "Some of these results are doubtful; see the notes after them.", "structure": {"cell": {"a": 4.159, "c": 22.058}, "sites": [["Rb", "4e", 0, 0, 0.1846], ["K", "2a", 0, 0, 0], ["V", "4e", 0, 0, 0.406], ["F", "2b", 0, 0, 0.5], ["F", "4e", 0, 0, 0.3115], ["F", "8g", 0, 0.5, 0.0918]], "relaxed_in": "r²SCAN+U (U = 1 eV on V)", "starting_structure": "a calculated one from the Alexandria database"}, "values": {"magnetic_order": "antiferromagnetic", "kind_of_order_is_decided_in_this_method": true, "net_moment_μB_per_formula_unit": 0.0, "site_moments_μB": {"V": [2.26, -2.26]}, "list_of_orders": [{"order": "the ground state's order (spins opposed in all of the V–V pairs at 4.16 Å and half at 7.48 Å)", "energy_meV_per_magnetic_atom": -28}, {"order": "spins opposed in 4/5 of the V–V pairs at 4.16 Å and half at 7.48 Å", "energy_meV_per_magnetic_atom": -23}, {"order": "spins opposed in 3/5 of the V–V pairs at 4.16 Å and half at 7.48 Å", "energy_meV_per_magnetic_atom": -16.8}, {"order": "spins opposed in 2/5 of the V–V pairs at 4.16 Å and half at 7.48 Å", "energy_meV_per_magnetic_atom": -11.3}, {"order": "parallel spins", "energy_meV_per_magnetic_atom": 0}]}, "ground_state": {"method": "r²SCAN+U", "program": "dft", "energy_above_hull_meV_per_atom": 2}, "notes_on_the_results": {"notes": ["By their coarse meshes of k-points, the list's energies can be several meV off.", "Spins are opposed in all of the V–V pairs at 4.16 Å and in none at 5.88 Å. The pairs that F bridges at over 140° are V–F–V at 4.16 Å (177 to 180°), all opposed.", "This is the lowest state found from nine collinear starts. The list's distances and energies, per V, are from rougher runs with fewer k-points, on the structure relaxed from parallel spins. With the full k-points, and relaxed only where that promised a gain, this state lies 28 meV per V below parallel spins. Relaxing this order promised next to no gain, so its structure is the one to which the parallel start relaxed. The list leaves out further states, from −5.5 up."]}}